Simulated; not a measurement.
{"material": "amorphous SiO₂/largely crystalline HfO₂ with an oxide layer of 50% C and 50% Gd", "family": "dipole layers between amorphous silica and largely crystalline hafnia", "design": {"dopant": "Gd", "codopant": "C", "share": 50}, "added_cations_1e14_per_cm2": {"C": 3.63, "Gd": 3.63}, "method": "Learned potentials made this structure. NEP89 quenched the two films, and PET-MAD relaxed them, and then, with every mass set to 25 u, melted the middle of the stack at 5000 K, held it at 3200 K for 4.5 ps, cooled it to 1400 K in 9 ps and then to 100 K, and relaxed it. r²SCAN in VASP at 420 eV (PAW, Γ point, dipole correction) then relaxed it for up to 12 steps, towards 0.12 eV/Å. Atoms tagged 0 stayed where the potentials put them, and those tagged 2 moved as one body. A threshold shift is the vacuum step of a blank, which is the same stack with a layer of HfO₂, less this stack's. The learned potential is poor for open 4f shells, so it melted Y in place of Gd, and only the DFT relaxation tells the two apart. There Gd is trivalent, with its 4f electrons held in the core, so their levels are left out of the gap. In trials with C alone, no chain of bonds joined the silica to the hafnia in 12 of 16 cells. The shift of such a cell is that of two separate faces with the oxide between them, and not of a bonded gate stack. About half of the carbon was free CO₂. Our DFT code has no PAW file of Eu, Gd or Yb with 4f in the core, so VASP calculated these cells. The undoped ones are our DFT code's.", "check_against_measurements": "This method missed its check: for six elements, differences between mean shifts were 0.32 V off, where 0.25 was allowed and predicting no change gives 0.44. That supports a large change's direction, and not its size. The other quantities are unchecked. No measured shift was compared for C. Measured with Gd alone, in other stacks: about −0.35 V from a cap of unknown dose, though +0.11 V without the gate's silicon overlayer (Caraveo-Frescas et al., Applied Physics Letters, 2012).", "limits": "There is no silicon channel, gate metal or fixed charge, and the layer was put at the interface by hand. The potentials have no explicit long-range electrostatics. PET-MAD's energies favour large dipoles more than r²SCAN's do, so it probably exaggerates differences between layers. The slab's free faces can set its gap. The melt's height is fixed by an assumed volume for each oxide, which the added thickness mostly repeats.", "note": "This is one small glass. Its step scatters from glass to glass by 0.6 to 1.2 V, depending on the layer, so only the mean of many is a prediction. A state's shares are of its weight inside VASP's PAW spheres, and another division would give other shares.", "zero_of_the_shifts": "The blank only adds HfO₂ to HfO₂, which should shift nothing, yet its vacuum step lies 0.26 ± 0.05 V from that of the stack with no layer, for an unknown cause. So the zero of these shifts is unsure by about that much, and those from the blank were mostly more negative than the measured ones.", "threshold_shift_of_all_cells_V": {"mean": -0.53, "standard_error": 0.09, "cells": 125, "mean_from_the_stack_with_no_layer": -0.276}, "r2SCAN": {"vacuum_step_hafnia_less_silica_eV": -0.694, "slab_gap_eV": 4.181, "highest_filled_state_shares": {"O": 0.94, "Si": 0.0, "Hf": 0.06, "Gd": 0.0, "C": 0.0}, "lowest_empty_state_shares": {"O": 0.18, "Si": 0.01, "Hf": 0.66, "Gd": 0.12, "C": 0.04}, "threshold_shift_V": -1.164, "largest_force_left_eV_per_angstrom": 0.65, "dopants": {"C": {"effective_coordination_number": 2.71, "oxygen_bond_angstrom": 1.257, "share_of_its_oxygens_on_Si": 0.0, "share_of_its_oxygens_on_Hf": 0.55}, "Gd": {"effective_coordination_number": 5.5, "oxygen_bond_angstrom": 2.31, "share_of_its_oxygens_on_Si": 0.14, "share_of_its_oxygens_on_Hf": 0.82}}, "Si_O_Si_bridges": 45, "oxygens_on_one_Si": 6, "O_O_bonds": 0}, "structure_from_the_learned_potentials": {"cell_angstrom": [10.5, 10.5, 30.0], "elements": "O O Si O Si O O O O O Si Si O O O O O O O Si O O Si O O O O O Si O O O O Si O Si O Si O O Si O O O Si O O O Si O Si Si Si Si Si O O O O O O O O O Si Si Si Si O Si O Si Hf O O O Hf Hf O O O O O O Hf Hf O O O O O O O O O O O O O O O Hf Hf O O Hf Hf O O Hf Hf O O O Hf O O Hf Hf Hf O Hf O O O O O Hf O O Hf Hf O Hf O O O O Hf Hf O O Hf Hf O O Gd O O Gd O O O O O C O O Gd Gd C C O C O O", "tags": "0001001101111000001110110011010100000101011001001011111111001111100000001122122121212221211112212222221121111222212211221121211222112111121211121111111111111111111111", "positions_angstrom": [[3.497, 2.172, 6.367], [4.709, 10.22, 8.694], [0.591, 2.062, 8.729], [7.512, 2.58, 9.493], [2.102, 1.363, 6.377], [1.678, 7.81, 5.269], [0.65, 2.037, 10.326], [2.066, 2.48, 12.415], [9.574, 1.588, 8.385], [8.485, 0.259, 10.534], [6.948, 4.043, 9.841], [9.476, 5.213, 11.433], [5.607, 3.989, 10.73], [1.025, 2.388, 5.711], [9.637, 4.157, 6.46], [4.038, 8.484, 5.921], [7.383, 0.137, 8.336], [5.687, 0.768, 6.527], [4.893, 8.283, 10.705], [4.945, 5.148, 11.646], [10.242, 6.072, 10.305], [10.448, 8.305, 9.002], [4.664, 1.017, 9.737], [8.112, 4.743, 10.716], [1.365, 6.654, 7.649], [8.922, 6.267, 8.08], [8.332, 7.99, 10.154], [2.348, 7.878, 9.92], [2.509, 8.99, 6.027], [7.5, 4.74, 14.564], [2.26, 10.498, 5.502], [3.27, 0.968, 10.575], [4.19, 7.248, 8.298], [8.236, 1.189, 9.204], [9.948, 6.637, 5.734], [6.011, 10.142, 7.668], [7.526, 5.428, 6.04], [3.863, 7.313, 9.887], [5.747, 3.474, 6.442], [5.116, 8.222, 13.402], [4.978, 2.168, 6.981], [9.326, 6.142, 12.723], [10.316, 3.928, 11.972], [4.911, 2.234, 8.624], [9.001, 5.64, 6.588], [7.152, 8.841, 12.098], [5.216, 6.1, 6.402], [1.629, 1.094, 7.925], [0.548, 2.517, 11.856], [0.963, 3.523, 8.089], [5.815, 7.875, 11.976], [9.438, 7.111, 9.349], [5.858, 1.444, 12.572], [2.889, 1.083, 12.169], [8.483, 9.262, 11.179], [6.118, 6.296, 11.896], [2.749, 9.709, 18.491], [1.794, 10.418, 12.594], [6.573, 4.87, 8.494], [2.074, 9.091, 7.58], [9.824, 9.336, 12.097], [5.791, 1.079, 10.943], [10.165, 1.47, 12.787], [4.278, 1.131, 13.011], [0.19, 10.372, 13.036], [6.244, 4.941, 6.887], [4.938, 7.596, 6.929], [1.471, 7.997, 8.575], [6.199, 8.6, 7.202], [1.042, 6.544, 6.05], [1.518, 5.007, 5.767], [0.704, 3.779, 6.486], [9.854, 9.658, 20.422], [4.661, 5.224, 21.087], [6.292, 6.525, 22.916], [9.792, 4.002, 22.726], [6.347, 4.35, 20.523], [8.042, 5.41, 23.208], [8.038, 9.289, 24.662], [8.109, 0.09, 21.049], [6.292, 4.001, 22.724], [8.065, 5.322, 20.933], [2.792, 6.525, 22.917], [2.5, 5.926, 16.206], [4.541, 5.411, 23.208], [1.04, 0.162, 23.194], [8.045, 6.85, 24.728], [6.161, 2.414, 20.167], [9.791, 1.282, 22.908], [9.344, 1.158, 16.623], [2.222, 8.884, 16.47], [6.415, 2.866, 13.068], [4.635, 7.461, 17.432], [4.539, 9.29, 24.666], [4.542, 6.849, 24.731], [2.861, 4.987, 18.676], [6.289, 9.253, 22.712], [4.54, 4.036, 24.677], [9.792, 6.528, 22.906], [4.54, 1.594, 24.722], [9.792, 9.256, 22.71], [6.292, 8.0, 24.298], [5.797, 9.118, 17.454], [4.406, 10.467, 21.01], [2.792, 9.251, 22.712], [6.617, 9.316, 14.434], [9.866, 6.236, 20.324], [10.3, 5.656, 18.53], [5.631, 0.405, 18.421], [1.04, 5.41, 23.207], [9.792, 7.998, 24.293], [1.042, 4.036, 24.679], [1.041, 1.594, 24.725], [5.131, 5.913, 15.429], [2.792, 7.999, 24.299], [2.791, 1.277, 22.906], [3.206, 7.57, 20.242], [8.883, 6.126, 14.602], [9.792, 2.744, 24.306], [6.291, 2.743, 24.304], [9.989, 4.411, 15.452], [0.653, 5.437, 16.748], [8.04, 4.036, 24.68], [7.356, 9.748, 16.319], [2.79, 4.001, 22.723], [4.98, 9.414, 15.645], [0.371, 7.965, 20.5], [4.54, 0.161, 23.192], [1.037, 6.849, 24.728], [6.291, 1.277, 22.91], [5.564, 4.089, 14.652], [2.834, 5.698, 20.45], [8.041, 1.594, 24.726], [2.746, 9.403, 20.556], [0.978, 5.347, 21.089], [7.476, 7.754, 18.043], [6.771, 2.562, 15.748], [1.04, 9.289, 24.664], [4.305, 5.412, 17.308], [8.041, 0.164, 23.193], [1.566, 2.719, 16.962], [8.439, 7.951, 20.038], [6.242, 0.437, 20.365], [2.791, 2.743, 24.302], [10.39, 10.032, 14.549], [2.634, 1.239, 15.532], [5.99, 2.509, 17.697], [8.158, 1.974, 18.342], [9.135, 10.467, 18.491], [8.521, 2.682, 14.726], [6.409, 8.797, 19.642], [3.857, 5.894, 10.667], [4.498, 3.587, 16.388], [6.874, 0.498, 13.442], [0.662, 9.122, 18.013], [8.87, 1.082, 17.813], [10.227, 6.987, 15.965], [1.061, 0.033, 20.965], [3.737, 7.645, 15.287], [9.54, 9.157, 16.297], [1.884, 9.214, 17.638], [2.111, 1.98, 16.242], [8.036, 7.918, 14.696], [7.443, 8.134, 19.248], [5.85, 4.638, 18.581], [4.389, 4.64, 13.048]]}, "structure_after_r2SCAN": {"cell_angstrom": [10.5, 10.5, 30.0], "elements": "O O Si O Si O O O O O Si Si O O O O O O O Si O O Si O O O O O Si O O O O Si O Si O Si O O Si O O O Si O O O Si O Si Si Si Si Si O O O O O O O O O Si Si Si Si O Si O Si Hf O O O Hf Hf O O O O O O Hf Hf O O O O O O O O O O O O O O O Hf Hf O O Hf Hf O O Hf Hf O O O Hf O O Hf Hf Hf O Hf O O O O O Hf O O Hf Hf O Hf O O O O Hf Hf O O Hf Hf O O Gd O O Gd O O O O O C O O Gd Gd C C O C O O", "tags": "0001001101111000001110110011010100000101011001001011111111001111100000001122122121212221211112212222221121111222212211221121211222112111121211121111111111111111111111", "positions_angstrom": [[3.497, 2.172, 6.367], [4.709, 10.22, 8.694], [0.591, 2.062, 8.729], [7.5, 2.571, 9.49], [2.102, 1.363, 6.377], [1.678, 7.81, 5.269], [0.638, 2.091, 10.322], [2.015, 2.476, 12.423], [9.574, 1.588, 8.385], [8.462, 0.272, 10.539], [6.941, 4.034, 9.834], [9.432, 5.233, 11.462], [5.589, 3.989, 10.694], [1.025, 2.388, 5.711], [9.637, 4.157, 6.46], [4.038, 8.484, 5.921], [7.383, 0.137, 8.336], [5.687, 0.768, 6.527], [4.885, 8.294, 10.659], [4.887, 5.148, 11.569], [10.206, 6.102, 10.343], [10.448, 8.305, 9.002], [4.64, 1.015, 9.736], [8.098, 4.727, 10.715], [1.365, 6.654, 7.649], [8.922, 6.267, 8.08], [8.3, 8.008, 10.119], [2.338, 7.905, 9.923], [2.509, 8.99, 6.027], [7.169, 4.87, 14.516], [2.26, 10.498, 5.502], [3.235, 0.985, 10.561], [4.19, 7.248, 8.298], [8.236, 1.189, 9.204], [9.948, 6.637, 5.734], [6.011, 10.142, 7.668], [7.526, 5.428, 6.04], [3.845, 7.332, 9.867], [5.747, 3.474, 6.442], [5.006, 8.223, 13.326], [4.978, 2.168, 6.981], [9.177, 6.152, 12.744], [10.292, 3.964, 12.006], [4.911, 2.234, 8.624], [9.001, 5.64, 6.588], [7.097, 8.87, 12.052], [5.216, 6.1, 6.402], [1.629, 1.094, 7.925], [0.501, 2.545, 11.856], [0.963, 3.523, 8.089], [5.788, 7.889, 11.944], [9.422, 7.124, 9.349], [5.774, 1.423, 12.585], [2.82, 1.077, 12.152], [8.44, 9.266, 11.164], [6.049, 6.295, 11.875], [2.869, 9.689, 18.102], [1.725, 10.406, 12.571], [6.573, 4.87, 8.494], [2.074, 9.091, 7.58], [9.793, 9.32, 12.064], [5.75, 1.056, 10.96], [10.1, 1.468, 12.725], [4.197, 1.112, 13.013], [0.11, 10.382, 13.012], [6.244, 4.941, 6.887], [4.938, 7.596, 6.929], [1.471, 7.997, 8.575], [6.199, 8.6, 7.202], [1.042, 6.544, 6.05], [1.518, 5.007, 5.767], [0.704, 3.779, 6.486], [8.911, 9.721, 20.314], [3.708, 5.349, 20.804], [5.373, 6.647, 22.637], [8.873, 4.124, 22.447], [5.432, 4.445, 20.329], [7.123, 5.532, 22.929], [7.119, 9.411, 24.383], [7.201, 0.236, 20.807], [5.373, 4.123, 22.445], [7.15, 5.376, 20.685], [1.873, 6.647, 22.639], [2.008, 5.937, 15.841], [3.622, 5.533, 22.929], [0.121, 0.284, 22.915], [7.126, 6.972, 24.449], [5.39, 2.518, 19.962], [8.872, 1.404, 22.629], [8.859, 1.167, 16.464], [1.834, 8.989, 16.192], [6.318, 2.871, 13.03], [3.973, 7.441, 17.186], [3.62, 9.412, 24.387], [3.623, 6.972, 24.452], [1.943, 5.273, 18.316], [5.37, 9.375, 22.434], [3.621, 4.158, 24.398], [8.873, 6.65, 22.627], [3.621, 1.716, 24.444], [8.873, 9.378, 22.432], [5.374, 8.122, 24.02], [5.124, 9.092, 17.403], [3.447, 10.667, 20.745], [1.873, 9.373, 22.433], [6.342, 9.321, 14.518], [8.919, 6.291, 20.009], [9.492, 5.614, 18.316], [5.135, 0.489, 18.222], [0.122, 5.532, 22.928], [8.873, 8.12, 24.014], [0.123, 4.158, 24.4], [0.122, 1.716, 24.446], [4.724, 5.941, 15.307], [1.873, 8.121, 24.02], [1.872, 1.399, 22.628], [2.247, 7.755, 19.999], [8.619, 6.172, 14.594], [8.873, 2.866, 24.027], [5.372, 2.865, 24.026], [9.642, 4.458, 15.395], [0.284, 5.409, 16.75], [7.121, 4.158, 24.402], [6.898, 9.555, 16.443], [1.871, 4.123, 22.444], [4.574, 9.413, 15.504], [-0.633, 8.056, 19.942], [3.621, 0.283, 22.913], [0.118, 6.971, 24.449], [5.372, 1.4, 22.631], [5.266, 4.147, 14.571], [1.912, 5.894, 20.17], [7.122, 1.716, 24.448], [1.836, 9.604, 20.152], [0.085, 5.55, 20.835], [6.555, 7.57, 18.257], [6.389, 2.695, 15.666], [0.121, 9.411, 24.386], [3.659, 5.446, 17.026], [7.122, 0.286, 22.914], [1.046, 3.019, 16.93], [7.396, 8.005, 20.271], [5.343, 0.536, 20.19], [1.872, 2.865, 24.023], [10.284, 10.056, 14.523], [1.953, 1.463, 15.451], [5.429, 2.577, 17.568], [7.662, 1.987, 18.191], [8.706, 10.491, 18.342], [8.182, 2.735, 14.631], [5.418, 8.871, 19.622], [3.815, 5.896, 10.596], [3.983, 3.613, 16.136], [6.747, 0.502, 13.539], [0.694, 9.508, 18.042], [8.377, 1.105, 17.669], [9.912, 7.027, 15.997], [0.151, 0.097, 20.745], [3.307, 7.659, 14.974], [9.322, 9.19, 16.245], [1.813, 9.371, 17.387], [1.518, 2.251, 16.175], [7.834, 7.998, 14.654], [6.453, 8.113, 19.396], [5.044, 4.708, 18.393], [4.218, 4.61, 12.904]]}, "run_times": ["melt and quench of 2 cells with the learned potential PET-MAD, 64 runs (166 atoms): 3,452 to 7,091 s each on 4 vCPUs (AMD EPYC).", "r²SCAN relaxation in VASP, 126 runs (166 atoms): 1,033 to 8,499 s each on 16 vCPUs (AMD EPYC, Intel Xeon).", "HSE06 single point in VASP, 4 runs (166 atoms): 1,476 to 3,916 s each on 16 vCPUs (AMD EPYC)."]}